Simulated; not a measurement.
{"formula": "RbPaCl14", "space_group": "P1", "property": "orbital make-up of the electronic states", "method": {"name": "r²SCAN+rVV10, with Löwdin's projections of the states", "program": "our DFT code", "known_error": "In our tests on 61 crystals, our DFT code and VASP agreed within 0.05 eV on a centre and 1 point on a share nine times in ten, but another choice of orbitals often changes a share by 10 to 60% of itself, and typically moves a centre by 0.1 eV, or by 0.3 for an early metal's d and 0.7 for a metal's p."}, "notes": ["Our DFT code projects the states on free atoms' orbitals, made orthogonal by Löwdin's method, and our own script averages over energy, so counts and shares are approximate.", "A shell's centre is the mean energy of the middle 80% of its filled states, over all its element's atoms, and its marks are the means around their 10% and 90% points. Its count includes its share of the bonds, so a formally empty shell has one too.", "Energies are from the valence-band top, and states are counted down to −12 eV, or −17 for Rb 4p, Pa 6d and Cl 3p. A shell may have gaps between its marks, so its centre is a mean and needn't be a level. Weight in a distant band can pull a mark far out, and the centre too.", "In reality the 5f states of Pa are much changed by spin–orbit coupling and by correlation, which are left out, so their figures are only a rough guide.", "The shares of the highest filled and the lowest empty state are means over any states that are degenerate with them. Those within 0.3 eV can differ, since a flatter band nearby can outweigh that state.", "The rest of the states lies in shells that aren't named, such as most elements' outer s, or in no orbital, as between the atoms. Most metals' empty p shells aren't projected on, so their neighbours' counts and shares take in part of that weight.", "The d shell of Pa is wide enough to take in part of the neighbours' states, so its weight in the filled states can be too high.", "These states are calculated without spin–orbit coupling, which would split Rb 4p.", "The remaining notes are on the crystal's structure and ground state.", "Few compounds of Pa have been made, so a missing competing phase is likelier than usual.", "DFT overbinds the Cl₃⁻ ion. In our test of the free ion, Cl⁻ and Cl₂ bind by 1.07 eV in CCSD(T), but by 1.50 in r²SCAN and 1.29 in HSE06. So a crystal that holds it can seem more stable than it is, by about that difference for each ion. In our tests on three salts of Br₃⁻ and I₃⁻, which are measured from the solid halogens, r²SCAN and HSE06 differed by under 0.1 eV, against 0.6 to 0.7 for those of F₃⁻.", "r²SCAN+rVV10 can choose the wrong magnetic order, or give one to a crystal that really has none."], "caution": "The crystal's structure or ground state is in some doubt; see the notes after the results.", "structure": {"cell": {"a": 6.5, "b": 8.812, "c": 9.694, "alpha": 99.56, "beta": 93.66, "gamma": 120.54}, "sites": [["Rb", "1a", 0, 0, 0], ["Pa", "1a", 0.9866, 0.4899, -0.0079], ["Cl", "1a", -0.0157, 0.7112, 0.1963], ["Cl", "1a", 0.0127, 0.5053, 0.5], ["Cl", "1a", 0.3204, 0.7603, 0.914], ["Cl", "1a", 0.3014, 0.4638, 0.137], ["Cl", "1a", 0.2247, 0.8317, 0.5759], ["Cl", "1a", 0.2355, 0.3509, 0.4635], ["Cl", "1a", 0.3269, 0.1732, 0.3633], ["Cl", "1a", 0.3269, 0.0828, 0.6998], ["Cl", "1a", 0.6679, 0.5154, 0.8422], ["Cl", "1a", 0.6555, 0.222, 0.0775], ["Cl", "1a", 0.6858, 0.7623, 0.6524], ["Cl", "1a", 0.6611, -0.014, 0.3002], ["Cl", "1a", 0.7155, 0.845, 0.4492], ["Cl", "1a", 0.9721, 0.264, 0.7856]], "relaxed_in": "r²SCAN+rVV10", "starting_structure": "a calculated one from the Alexandria database"}, "values": {"filled_shells": {"Rb 4p": {"electrons_per_atom": 6.0, "centre_eV": -8.98, "lower_mark_eV": -9.0, "upper_mark_eV": -8.9}, "Pa 6d": {"electrons_per_atom": 2.5, "centre_eV": null, "lower_mark_eV": null, "upper_mark_eV": -1.9}, "Pa 5f": {"electrons_per_atom": 1.6, "centre_eV": -1.38, "lower_mark_eV": -1.9, "upper_mark_eV": -0.9}, "Cl 3p": {"electrons_per_atom": 5.1, "centre_eV": -1.85, "lower_mark_eV": -4.5, "upper_mark_eV": -0.4}}, "shares_within_0.3_eV_of_the_valence_band_top_percent": {"Cl 3p": 98, "the rest": 1}, "shares_within_0.3_eV_of_the_conduction_band_bottom_percent": {"Cl 3p": 95, "Pa 5f": 1, "the rest": 4}, "shares_of_the_highest_filled_state_percent": {"Cl 3p": 98, "the rest": 2}, "shares_of_the_lowest_empty_state_percent": {"Cl 3p": 95, "the rest": 4}, "other_spins_edge_below_the_valence_band_top_eV": 0.0, "other_spins_edge_above_the_conduction_band_bottom_eV": 1.91, "top_and_bottom_have_opposite_spins": false}, "ground_state": {"method": "r²SCAN+rVV10", "program": "our DFT code", "energy_above_hull_meV_per_atom": 127, "magnetic_order": "ferromagnetic", "kind_of_order_is_decided_in_this_method": false}, "notes_on_the_results": {"notes": ["Part of Pa 6d lies far down, among the s bands, which pull its lower mark down to −14.0 eV, and can pull its centre too, which comes out at −4.82 eV, so neither is given as a value.", "The highest energy at which Rb 4p holds most of the states is −8.94 eV, and the next band begins 3.05 eV above that.", "The remaining notes are on the crystal's structure and ground state.", "The crystal's relaxation moved far from the starting structure.", "The crystal's strongest bonds, judged by their lengths, formed chains before its relaxation, and now form a three-dimensional network.", "Started from a learned potential's guess instead, DFT relaxes the crystal into another form, with space group P1 and 29.98 Å³ per atom, which is 96 meV per atom lower, and which the energy above the hull doesn't count.", "The magnetic order is undecided, since the lowest states are too close to rank with confidence.", "Where a spin is spread over several atoms, as here, the gap in r²SCAN+rVV10 was typically about half of HSE06's in our tests."]}, "run_times": {"this_property": ["Our DFT code, r²SCAN+rVV10 single point with density of states (16 atoms, 60 k-points, 432-point k-mesh for the density of states, spin-polarised): 4.3 min on 16 vCPUs (Intel Xeon)."]}}